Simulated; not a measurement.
{"formula": "HfAs2O7", "space_group": "C2/c", "property": "large polarons", "method": {"name": "r²SCAN, by Fröhlich's model and Feynman's solution of it, from the band masses, the Born charges and the vibrations at Γ", "program": "dft", "known_error": "In our tests on six simple semiconductors and halides, the electrons' coupling lay within 20% of the value that follows from measurements in five (listed by Devreese, arXiv:cond-mat/0004497) and was half of it in CuCl (whose measured phonon we took from memory), and holes, edges of d or f bands and compounds of Pb, Bi or Po weren't tested."}, "notes": ["Spin–orbit coupling is left out. Where an edge is made of the levels of Hf or As, other than s levels, it can change that carrier's mass severalfold, and the other values change with the mass.", "Masses are in electron masses, at the polar phonons' energy from each band edge, and α is the Fröhlich coupling. The model leaves out short-range forces, which can trap a carrier whatever its α.", "Here k is in the reciprocal vectors of the cell that is given.", "The remaining notes are on the crystal's structure and ground state.", "The gap in r²SCAN is typically 20 to 30% too narrow, by our tests."], "values": {"electron_frohlich_coupling": 2.32, "electron_polaron_binding_meV": 155, "electron_polaron_mass_m_e": 0.87, "hole_frohlich_coupling": 6.77, "hole_polaron_binding_meV": null, "hole_polaron_mass_m_e": null, "mean_longitudinal_polar_phonon_meV": 65}, "structure": {"cell": {"a": 7.126, "b": 8.267, "c": 9.793, "beta": 103.17}, "sites": [["Hf", "4a", 0, 0, 0], ["As", "8f", 0.1895, 0.364, 0.2012], ["O", "4e", 0, 0.4667, 0.25], ["O", "8f", 0.1037, 0.1882, 0.1315], ["O", "8f", 0.1434, 0.16, 0.6505], ["O", "8f", 0.2411, 0.017, 0.9147]], "relaxed_in": "r²SCAN", "starting_structure": "a guess, made by putting other elements into another crystal's structure, and relaxing or resizing it with learned potentials"}, "ground_state": {"method": "r²SCAN", "program": "dft", "energy_above_hull_meV_per_atom": 5, "magnetic_order": "none"}, "notes_on_the_results": {"notes": ["ε∞ is 3.21 and ε₀ is 9.86, and 1/ε∞ − 1/ε₀, as a mean over directions, is 0.210. The longitudinal polar modes that screen most lie between 31 and 124 meV. One mean stands for them only roughly.", "Electrons, at Γ: the conductivity mass is 0.55, and α uses ⟨√m⟩² = 0.53. Summed over the polar modes, α is 2.32, and with a mean phonon of 65 meV the length √(ħ/2mω) is 10.5 Å. The polaron is bound by 155 meV, and its mass is 0.87.", "Holes, at a point near k = (0.09, 0, 0.21): the conductivity mass is 4.7, and α uses ⟨√m⟩² = 4.6. Summed over the polar modes, α is 6.77, and with a mean phonon of 65 meV the length √(ħ/2mω) is 3.6 Å. The polaron is bound by 506 meV, and its mass is 85. With the band's anisotropy, the coupling adds to the polaron's mass, to first order, as α = 8.20 would in a round band. By direction and band, the masses run from about 2.3 to 17 or more, so one mass stands for them only roughly. The polaron's binding and mass count as no value, since so strongly coupled a carrier may well trap itself and hop, which a large polaron's model doesn't describe.", "Each band within 0.12 eV of an edge is calculated out to 0.4 Å⁻¹ from it, and interpolated smoothly between the calculated directions. The conductivity mass is from the carriers' mean squared speed in those bands, by Boltzmann's weights. Their kT is set to two fifths of the phonons' energy, so that a parabolic band's current would be carried at that energy.", "For the coupling and the range of masses, a band is taken as a parabola in each direction, which understates α and the polaron's mass where it flattens further out. Where it doesn't reach the phonons' energy, the parabola is fitted where it comes nearest to that, and is rough. In the coupling, a split-off band counts by its Boltzmann factor at 300 K, or is left out if it's over 0.04 eV away and flat in some direction. A polaron's mass is the conductivity mass times the factor that Feynman's whole solution gives for the ellipsoid that best fits its band.", "The remaining notes are on the crystal's structure and ground state.", "The crystal lies 5 meV per atom above another structure of this formula, one built by analogy with a form of TiAs₂O₇, in space group P2_1/c."]}, "run_times": {"this_property": ["r²SCAN DFPT Γ-point phonons, permittivity and Born charges with their ground state (20 atoms, 45 k-points, further k-points of its own for the field's response): 94 s on 16 vCPUs (Intel Xeon).", "r²SCAN single point with band energies, 2 runs (20 atoms, 45 k-points): 17 s (bands at 105 k-points) and 25 s (bands at 196 k-points) on 16 vCPUs (Intel Xeon).", "Together these used 36 vCPU-minutes."]}}